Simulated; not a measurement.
{"formula": "BaTmFe4O7", "space_group": "P2_1", "property": "band gap and magnetic moments under pressure", "method": {"name": "r²SCAN+U (U = 2.5 eV on Fe), from cells of slightly less and more volume with the shape and atoms relaxed, at 0 K", "program": "our DFT code", "known_error": "In our tests of r²SCAN on nine mostly stiff crystals without moments, the gap's dE/d ln V was on average 1.0 eV from the measured one and its dE/dP 7 meV per GPa, though a soft crystal's error per GPa can be many times that, and those tests say nothing of a magnet's slopes; none of those tests used our PAW files with 4f in the core."}, "notes": ["With 4f held in the core, the band edges are those of the other electrons, and the real crystal may have a 4f level between them.", "The remaining notes are on the crystal's structure and ground state.", "Tm is calculated as trivalent, with its 4f electrons held in the core, so their moment and levels are left out. Its PAW file is pslibrary's, regenerated with an added f projector that was set by agreement with VASP.", "Tm's empty 4f level may really lie below the conduction band, and narrow the gap.", "In our tests on oxides, the gap in r²SCAN with a U missed measured ones by 0.5 eV on average, and was about as often too wide as too narrow.", "r²SCAN+U can choose the wrong magnetic order, or give one to a crystal that really has none.", "With a U, an order of the d orbitals can distort a crystal far more than it really does."], "caution": "The crystal's structure or ground state is in some doubt; see the notes after the results.", "values": {"gap_slope_with_pressure_meV_per_GPa": -15.5, "gap_slope_with_log_volume_eV": 1.85, "least_direct_gap_slope_with_log_volume_eV": 1.25, "log_moment_slope_with_log_volume": 0.11, "hydrostatic_bulk_modulus_GPa": 119}, "structure": {"cell": {"a": 6.247, "b": 9.094, "c": 6.261, "beta": 90.95}, "sites": [["Ba", "2a", 0.2317, 0, 0.2645], ["Tm", "2a", 0.2453, 0.2525, 0.7506], ["Fe", "2a", 0.0084, 0.8734, 0.7674], ["Fe", "2a", 0.2473, 0.6267, 0.4969], ["Fe", "2a", 0.2834, 0.6305, 0.9736], ["Fe", "2a", 0.496, 0.8714, 0.7343], ["O", "2a", 0.0294, 0.2425, 0.4625], ["O", "2a", 0.0424, 0.7763, 0.0354], ["O", "2a", 0.2204, 0.494, 0.7417], ["O", "2a", 0.2376, 0.4955, 0.2337], ["O", "2a", 0.2434, 0.0024, 0.7219], ["O", "2a", 0.438, 0.2216, 0.0487], ["O", "2a", 0.4637, 0.7757, 0.4384]], "relaxed_in": "r²SCAN+U (U = 2.5 eV on Fe)", "starting_structure": "a calculated one from the Materials Project"}, "ground_state": {"method": "r²SCAN+U", "program": "our DFT code", "energy_above_hull_meV_per_atom": 36, "band_gap_eV": 1.67, "magnetic_order_without_4f_moments": "ferrimagnetic", "kind_of_order_is_decided_in_this_method": false}, "notes_on_the_results": {"notes": ["With 2% less and more volume (steps of 0.02 in ln V), and the shape and atoms relaxed, in the same magnetic order, the pressure changes by +2.49 and −2.28 GPa, which is a bulk modulus of 119 GPa. Each 1% of volume changes a by 0.46%, b by 0.15% and c by 0.39%, and the angles too.", "The r²SCAN+U gap changes by −36 meV when squeezed and by +38 meV when stretched, so dE/d ln V is 1.85 eV and dE/dP is −15.5 meV per GPa.", "The least direct gap changes by −25 meV when squeezed and by +25 meV when stretched, so its dE/d ln V is 1.25 eV and its dE/dP is −10.5 meV per GPa.", "The integral of the spin density's size, which is 1.24 μB per atom, changes by −0.23% when squeezed and by +0.22% when stretched, so d ln m/d ln V is 0.11. The net moment doesn't change.", "The remaining notes are on the crystal's structure and ground state.", "The crystal's relaxation began in space group I-4 with 13 atoms in the primitive cell, and didn't keep that symmetry.", "The lowest calculated mixture of competing phases rests on the fitted energy of Fe, with which that metal's compounds are usually off by 0.1 eV for each of its atoms, and seldom by over 0.3. Alloys and other metal-rich compounds of Fe are left out in r²SCAN+U, and one of them might lower the mixture.", "The magnetic order is undecided, since the runs disagree on how the lowest states rank.", "Against the structure on which the magnetic orders were first compared, the lowest one's relaxation strains the crystal by up to 2.7% and shifts atoms by up to 0.19 Å."]}, "run_times": {"this_property": ["Our DFT code, r²SCAN+U relaxation in a fixed cell, 7 runs (26 atoms, 100 k-points, spin-polarised): from 3.0 min (5 steps) to 5.4 min (7 steps) on 16 vCPUs (AMD EPYC), summing to 33 min.", "Our DFT code, r²SCAN+U single point with band energies, 3 runs (26 atoms, 100 k-points, spin-polarised): from 81 s (bands at 58 k-points) to 1.9 min (bands at 57 k-points) on 16 vCPUs (AMD EPYC), summing to 4.6 min.", "Together these used 9.9 vCPU-hours."]}}